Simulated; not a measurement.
{"formula": "Rb3NpV2Se6", "space_group": "C2/m", "property": "Bader charges", "method": {"name": "r²SCAN+rVV10, with Bader's analysis of the density", "program": "our DFT code", "known_error": "In our tests on over 100 crystals, our DFT code's and VASP's mean charges of an element differed by 0.01 e in the median, and by about 0.3 e at most, in perchlorates, where our DFT code's match a calculation with all the electrons."}, "notes": ["A Bader charge is not an oxidation state: in a salt it's usually smaller, and in an alloy it also counts how the atoms share the space.", "Our own script averages the atoms' charges, and gives any maximum of the density on a bond between two like atoms of a non-metal or metalloid to those atoms.", "Electrons between the atoms, as in an electride, count as an atom's unless the density has a maximum there.", "The values leave out spin–orbit coupling.", "The remaining notes are on the crystal's structure and ground state.", "A partly filled 5f shell has several states in r²SCAN, and a calculation can end in one that is up to 0.1 eV per atom above the lowest, with another gap and another ranking of the magnetic orders.", "The ground state's moments on neptunium are the spins alone, without the orbital moments that spin–orbit coupling brings. The real moments on neptunium, and their order, may be quite different, or they may vanish.", "Without a U, r²SCAN+rVV10 can turn an insulating sulfide or selenide with moments into a metal, as r²SCAN did GaV₄S₈ in our tests, though most such metals had no gap in HSE06 either.", "r²SCAN+rVV10 can give a metal moments that are too large, or that the real one lacks, and can choose the wrong order."], "caution": "The crystal's structure or ground state is in some doubt; see the notes after the results.", "structure": {"cell": {"a": 6.902, "b": 11.954, "c": 8.141, "beta": 106.49}, "sites": [["Rb", "2a", 0, 0, 0], ["Rb", "4g", 0, 0.3377, 0], ["Np", "2d", 0, 0.5, 0.5], ["V", "4h", 0, 0.167, 0.5], ["Se", "4i", 0.2076, 0, 0.6828], ["Se", "8j", 0.2384, 0.3234, 0.6849]], "relaxed_in": "r²SCAN+rVV10", "starting_structure": "a calculated one from the Alexandria database"}, "values": {"mean_charges_e": {"Rb": 0.77, "Np": 1.87, "V": 1.37, "Se": -1.15}, "mean_basin_volumes_Å3": {"Rb": 27.1, "Np": 20.5, "V": 11.8, "Se": 32.8}}, "ground_state": {"method": "r²SCAN+rVV10", "program": "our DFT code", "energy_above_hull_meV_per_atom": 34, "magnetic_order": "ferromagnetic", "kind_of_order_is_decided_in_this_method": false}, "notes_on_the_results": {"notes": ["The remaining notes are on the crystal's structure and ground state.", "The magnetic order is undecided, since the states that were compared may fill their orbitals differently.", "The ground state's Fermi level lies about 0.1 eV below a gap of about 0.6 eV, with 1 hole between them for every 12 atoms. r²SCAN puts the filled 5f levels of neptunium too high and the empty ones too low, which can close a gap, and then makes its magnetic order unreliable."]}, "run_times": {"this_property": ["Our DFT code, r²SCAN+rVV10 single point with Bader charges (12 atoms, 294 k-points, spin-polarised): 93 s on 16 vCPUs (AMD EPYC)."]}}